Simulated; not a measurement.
{"formula": "CsCuS4", "space_group": "P2_12_12_1", "property": "electric field gradients and quadrupole couplings", "method": {"name": "r²SCAN+rVV10", "program": "dft", "known_error": "In our tests on 74 crystals, 83 quadrupole couplings of various elements lay typically 10% from the measured ones, and within 25% four times in five, though small ones can be far off."}, "notes": ["The gradients are for atoms at rest. Vzz is the tensor's principal value of largest size. A coupling is the size of eQVzz/h, for the isotope's tabulated quadrupole moment Q (Stone, IAEA, INDC(NDS)-0833, 2021). A site's number counts its element's sites in the structure's order.", "The remaining notes are on the crystal's structure and ground state.", "r²SCAN+rVV10 puts Cu's and Ag's filled d levels too high, so such a compound's gap is typically 0.6 to 1.1 eV too narrow, and can close."], "structure": {"cell": {"a": 5.208, "b": 8.713, "c": 13.472}, "sites": [["Cs", "4a", 0.1633, 0.0713, 0.3353], ["Cu", "4a", 0.0338, 0.1423, 0.0623], ["S", "4a", 0.0682, 0.568, 0.9239], ["S", "4a", 0.1212, 0.706, 0.5926], ["S", "4a", 0.1506, 0.3597, 0.8486], ["S", "4a", 0.1818, 0.9007, 0.0963]], "relaxed_in": "r²SCAN+rVV10", "starting_structure": "a measured one from the Crystallography Open Database"}, "values": {"sites": {"Cs": {"Vzz_1e21_V_per_m2": -5.17, "asymmetry": 0.78, "isotope": "133Cs", "quadrupole_coupling_size_MHz": 0.428, "highest_NQR_line_MHz": 0.086}, "Cu": {"Vzz_1e21_V_per_m2": -2.75, "asymmetry": 0.53, "Vzz_axis": "towards a neighbouring S", "isotope": "63Cu", "quadrupole_coupling_size_MHz": 14.6, "highest_NQR_line_MHz": 7.65}, "S1": {"Vzz_1e21_V_per_m2": -27.4, "asymmetry": 0.56, "isotope": "33S", "quadrupole_coupling_size_MHz": 46.1, "highest_NQR_line_MHz": 24.2}, "S2": {"Vzz_1e21_V_per_m2": 23.8, "asymmetry": 0.2, "isotope": "33S", "quadrupole_coupling_size_MHz": 40.0, "highest_NQR_line_MHz": 20.1}, "S3": {"Vzz_1e21_V_per_m2": -23.2, "asymmetry": 0.6, "isotope": "33S", "quadrupole_coupling_size_MHz": 38.9, "highest_NQR_line_MHz": 20.6}, "S4": {"Vzz_1e21_V_per_m2": 24.0, "asymmetry": 0.41, "isotope": "33S", "quadrupole_coupling_size_MHz": 40.3, "highest_NQR_line_MHz": 20.7}}}, "ground_state": {"method": "r²SCAN+rVV10", "program": "dft", "energy_above_hull_meV_per_atom": 5, "magnetic_order": "none"}, "notes_on_the_results": {"notes": ["By Löwdin's projections, Cu's d orbitals hold 9.74 electrons, and dxy + dx²−y² − (dxz + dyz)/2 − dz² is −0.01, with z along the axis of Vzz. These counts move charge from anions to cations, so they compare only between sites with like neighbours, and to about 0.03 electron. A positive imbalance makes Vzz more positive, but uneven p orbitals, which aren't counted, often outweigh it."]}, "run_times": {"this_property": ["r²SCAN+rVV10 single point with electric field gradients (24 atoms, 60 k-points): 24 s on 16 vCPUs (AMD EPYC).", "r²SCAN+rVV10 single point (24 atoms, 60 k-points): 19 s on 16 vCPUs (AMD EPYC).", "Together these used 11 vCPU-minutes."]}}